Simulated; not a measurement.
{"formula": "Ba5Rh2Au", "space_group": "I4/mcm", "property": "optical response and colour of a metal", "method": {"name": "r²SCAN", "program": "dft", "known_error": "In our tests on 21 metals, its reflectance near 633 nm missed the measured one by 4 percentage points in the median, but by 19 to 28 in copper, TiN and AuAl₂, and in an earlier test by 38 in VN."}, "notes": ["The spectrum is that of independent particles, without local fields or spin–orbit coupling. The free electrons' damping isn't calculated, but taken as 0.1 eV. The transitions between bands are smeared by 0.1 eV, and their lifetimes, which would smooth peaks and dips, are left out.", "A reflectance is a flat surface's at normal incidence, and the colour is that of its mirror reflection in daylight. They and ε are means over polarisations. The film is free-standing and has that mean ε, and the sunlight is AM1.5G. The sphere is far smaller than the wavelength, and a value for a range is a mean over photon energy.", "The lowest plasmon is taken as the first energy at which ε₁ rises through zero with an ε₂ under 2, or under 5 if that zero is sharp. The strongest peak of energy loss can lie far higher."], "values": {"unscreened_plasma_energy_of_free_electrons_eV": 2.08, "least_unscreened_plasma_energy_over_polarisations_eV": 1.99, "polarisation_of_plasmon_and_onset": "along c", "lowest_plasmon_eV": 7.79, "interband_onset_eV": null, "reflectance_percent": {"450 nm": 53, "550 nm": 51, "633 nm": 53, "650 nm": 53}, "permittivity_at_633_nm": {"ε1": -1.3, "ε2": 17}, "interband_ε2": {"0.5 eV": 51, "0.75 eV": 26, "1 eV": 24, "1.25 eV": 19, "1.5 eV": 21, "2 eV": 16, "3 eV": 8.8, "5 eV": 4.0}, "plasmonic_quality_−ε1/ε2_at_633_nm": 0.07, "colour_CIELAB": {"L*": 77, "a*": 1, "b*": -1, "C*": 2}, "sunlight_absorbed_by_an_opaque_piece_percent": 47, "daylight_through_a_10_nm_film_percent": 30, "width_of_hyperbolic_range_eV": 0.0, "absorption_of_a_small_sphere_in_water_um2_per_um3": {"400 to 700 nm": 22, "700 to 1350 nm": 6.5}, "mean_interband_ε2_from_800_to_2500_nm": 25}, "structure": {"cell": {"a": 8.377, "c": 15.623}, "sites": [["Ba", "4c", 0, 0, 0], ["Ba", "16l", 0.1711, 0.6711, 0.1323], ["Rh", "8h", 0.3788, 0.8788, 0], ["Au", "4a", 0, 0, 0.25]], "relaxed_in": "r²SCAN", "starting_structure": "a calculated one from the Alexandria database"}, "ground_state": {"method": "r²SCAN", "program": "dft", "energy_above_hull_meV_per_atom": 12, "magnetic_order": "none"}, "notes_on_the_results": {"notes": ["The free electrons' plasma energy is 2.08 eV (2.0 across c and 2.3 along c). The plasmon is given for light polarised along c, where the crystal conducts best. That polarisation's ε₁ first rises through zero at 1.26 eV, but with an ε₂ of 15 that is too damped to count as a plasmon. The lowest zero that is sharp, or has little loss, is the plasmon at 7.79 eV. By axis, the lowest plasmons are: 7.96 eV (a zero at 0.73 eV is too damped) across c and 7.79 eV (a zero at 1.26 eV is too damped) along c.", "For light polarised along c, the ε₂ of the transitions between bands is already over 1 at 0.3 eV, the lowest energy that is looked at, so no onset is given. A clear window, in which it stays under 1 just above the plasmon, is looked for only where the plasmon lies under 5 eV.", "The absorption of a small sphere of it in water has no strong, clear peak between 0.5 and 5 eV, but rises to 111 μm² per μm³ by 5 eV. The sphere's plasmon needs ε₁ near −3.5 and a small ε₂.", "From 0.74 eV to 1.25 eV, ε₁ is negative for one polarisation and positive for another, and that is the widest of several such stretches. But to count as hyperbolic it has to be larger in size than ε₂ in both, and no such range is 0.05 eV wide. Within that stretch it comes nearest at 0.89 eV, where ε is 6.0 + 25i across c and −5.6 + 22i along c."]}, "run_times": {"this_property": ["r²SCAN single point with independent-particle optics (16 atoms, 147 k-points, 319 bands, k·p interpolation between the k-points): 4.4 min on 4 vCPUs (AMD EPYC)."]}}